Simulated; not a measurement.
{"material": "amorphous TiZnO₃ on 4H-SiC", "family": "amorphous insulators on GaN and silicon carbide", "design": {"channel": "4H-SiC", "host": "Ti", "guest": "Zn", "share": 0.5, "nitrogen": 0}, "what": "one cell of amorphous TiZnO₃", "formula": "Ti23Zn23O69", "method": "Quenched from the melt with the learned potential PET-MAD, which also gave the vibrations, and relaxed with its cell in r²SCAN (our DFT code). The gap with vibrations is from one snapshot, so its difference from the gap at rest is noisy. A gap is at Γ. It passes over one filled level for every 20 anions, and up to as many empty ones that are spread over fewer than ten atoms. The optical permittivity is from r²SCAN in VASP.", "check_against_measurements": {"summary": "Barriers for holes were compared with 18 photoemission values from three groups, mostly of simple oxides on GaN. A change of insulator within one group's values was 0.63 eV off, against 1.03 eV for predicting no change, but among the metal oxides alone it was hardly better than predicting no change. Barriers for electrons failed the same check (1.6 eV off, no better than no change), and oxynitrides, the interface's own dipole and the other properties are unchecked.", "properties": {"barrier for holes": {"bar": "missed, with an error in a change of 0.63 eV, where 0.5 was allowed and predicting no change gives 1.03", "least_change_taken_as_resolved": "0.65 eV"}}, "failed": {"barrier for electrons": "an error in a change of 1.63 eV, against a bar of 0.50 and 1.60 for predicting no change"}}, "known_limit": "Against 12 measured cases on GaN and SiC, ten of this method's conduction edges were within about 0.8 eV, as often high as low. MgO's was about 3 eV too low, and that of an oxide of Al and Ti 1.5 eV too high. So a change in the barrier for electrons between insulators was no better than predicting none.", "caveats": ["By our own rule, a cell is partly crystallised if its cations' strongest Bragg peak is over half a perfect crystal's. Glassy ones have 0.15 to 0.4 of it, and some lie between.", "The hybrid's gaps of these glasses can miss those of real films by about 2 eV either way. Silica's is 9.9 eV against a measured 8.9 (Afanas'ev and Stesmans, 2000), and MgO's barriers on GaN are 2.3 eV for holes and 0.1 for electrons, against a measured 1.2 and 2.8 (Supardan and colleagues, 2019)."], "quench_ps": 15.3, "partly_crystallised": false, "density_g_cm3": 4.266, "optical_permittivity_zz": 4.332, "gap_ev": {"r2scan": 3.469, "hse06": 4.684, "dielectric_dependent_pbe0": 5.26, "dielectric_dependent_pbe0_with_vibrations": 5.066}, "cations": {"Ti": {"anions_around": 5.304, "median_bond_angstrom": 1.916}, "Zn": {"anions_around": 4.217, "median_bond_angstrom": 1.981}}, "largest_force_left_ev_angstrom": 0.038, "structure_from_learned_potential": {"lattice_angstrom": [[11.345, 0.0, 0.0], [0.0, 11.345, 0.0], [0.0, 0.0, 11.345]], "sites_fractional": [["Zn", 0.1418, 0.178, 0.1515], ["Ti", 0.573, 0.6875, 0.2366], ["Ti", 0.9335, 0.3058, 0.0192], ["Ti", 0.9424, 0.3575, 0.5725], ["Zn", 0.6338, 0.0678, 0.62], ["O", 0.4977, 0.9621, 0.6317], ["O", 0.3383, 0.5036, 0.2033], ["O", 0.782, 0.0597, 0.7121], ["Zn", 0.7447, 0.7501, 0.9786], ["Zn", 0.0414, 0.0522, 0.9206], ["O", 0.4192, 0.0015, 0.8851], ["O", 0.9268, 0.1747, 0.9129], ["Ti", 0.3572, 0.9748, 0.2774], ["O", 0.268, 0.4497, 0.4621], ["O", 0.0069, 0.2212, 0.6365], ["O", 0.6413, 0.7555, 0.5584], ["O", 0.9831, 0.7362, 0.2009], ["O", 0.0682, 0.8854, 0.3832], ["O", 0.2768, 0.5879, 0.7237], ["Ti", 0.5839, 0.6009, 0.4929], ["O", 0.7644, 0.817, 0.8218], ["Zn", 0.887, 0.2194, 0.2977], ["Ti", 0.2731, 0.0906, 0.9034], ["Ti", 0.5197, 0.9781, 0.0148], ["O", 0.851, 0.5332, 0.2404], ["O", 0.0889, 0.6165, 0.8432], ["Zn", 0.7362, 0.4295, 0.322], ["O", 0.2184, 0.3151, 0.7066], ["O", 0.5742, 0.2233, 0.6598], ["Ti", 0.2471, 0.6059, 0.9063], ["O", 0.6241, 0.5083, 0.2015], ["Zn", 0.6479, 0.3757, 0.6198], ["Ti", 0.9508, 0.5518, 0.8293], ["O", 0.9699, 0.2104, 0.1478], ["O", 0.6161, 0.0927, 0.0528], ["O", 0.21, 0.0638, 0.2651], ["O", 0.614, 0.5466, 0.6623], ["Zn", 0.6908, 0.6957, 0.719], ["O", 0.5416, 0.8331, 0.3128], ["Zn", 0.1493, 0.3331, 0.8649], ["O", 0.8839, 0.8503, 0.5888], ["Ti", 0.8386, 0.7019, 0.2754], ["O", 0.8654, 0.6269, 0.704], ["Ti", 0.9555, 0.6935, 0.5796], ["Zn", 0.5751, 0.1921, 0.3245], ["O", 0.1753, 0.2031, 0.9813], ["O", 0.4294, 0.6316, 0.5639], ["O", 0.0288, 0.487, 0.6083], ["O", 0.4007, 0.9467, 0.1199], ["Zn", 0.7468, 0.5193, 0.0731], ["Ti", 0.114, 0.0414, 0.402], ["O", 0.1717, 0.2085, 0.4573], ["O", 0.3251, 0.9273, 0.4324], ["O", 0.9842, 0.3938, 0.8652], ["O", 0.9487, 0.6556, 0.423], ["O", 0.2327, 0.8185, 0.2207], ["Ti", 0.1824, 0.4613, 0.134], ["Zn", 0.2628, 0.8363, 0.0542], ["O", 0.4214, 0.5407, 0.8924], ["O", 0.9929, 0.9351, 0.8038], ["O", 0.4598, 0.0801, 0.3149], ["O", 0.1892, 0.0852, 0.7717], ["O", 0.2924, 0.864, 0.6806], ["O", 0.1484, 0.0166, 0.5651], ["O", 0.1759, 0.6318, 0.0531], ["Zn", 0.203, 0.4668, 0.6232], ["O", 0.6931, 0.0021, 0.4724], ["O", 0.7277, 0.7233, 0.153], ["Ti", 0.4512, 0.5703, 0.7154], ["Zn", 0.871, 0.9665, 0.4518], ["Ti", 0.3504, 0.9816, 0.5779], ["O", 0.026, 0.4365, 0.0922], ["O", 0.584, 0.8375, 0.9778], ["O", 0.3299, 0.7462, 0.9246], ["O", 0.6876, 0.6663, 0.3704], ["O", 0.8062, 0.8498, 0.3455], ["O", 0.962, 0.0938, 0.3893], ["Ti", 0.4203, 0.255, 0.705], ["Zn", 0.4384, 0.8657, 0.7792], ["Ti", 0.4816, 0.4299, 0.2174], ["Zn", 0.4064, 0.3749, 0.9543], ["O", 0.5044, 0.3393, 0.0862], ["O", 0.093, 0.7446, 0.6258], ["O", 0.2048, 0.3227, 0.215], ["Zn", 0.8653, 0.2041, 0.7578], ["O", 0.2314, 0.6964, 0.4264], ["O", 0.3897, 0.231, 0.8617], ["O", 0.4723, 0.6811, 0.1153], ["O", 0.7172, 0.2574, 0.2699], ["O", 0.919, 0.359, 0.4103], ["O", 0.5174, 0.7172, 0.7824], ["O", 0.6448, 0.6009, 0.9553], ["Ti", 0.3009, 0.5668, 0.3635], ["Ti", 0.6597, 0.8484, 0.4257], ["Ti", 0.1204, 0.7547, 0.3057], ["Zn", 0.1233, 0.9029, 0.7002], ["O", 0.8774, 0.6104, 0.9652], ["O", 0.1399, 0.5611, 0.2777], ["O", 0.6494, 0.4528, 0.4652], ["O", 0.4573, 0.3224, 0.3342], ["O", 0.3448, 0.1481, 0.6016], ["O", 0.1853, 0.9753, 0.9828], ["O", 0.4359, 0.4087, 0.6823], ["Ti", 0.5076, 0.6776, 0.9547], ["Ti", 0.8509, 0.9171, 0.7354], ["O", 0.8108, 0.3421, 0.662], ["O", 0.4741, 0.5914, 0.3499], ["Ti", 0.1668, 0.1813, 0.6177], ["Zn", 0.2652, 0.7137, 0.5954], ["Zn", 0.2875, 0.2965, 0.3669], ["Zn", 0.6571, 0.2478, 0.0921], ["Zn", 0.0061, 0.6211, 0.0754], ["Zn", 0.9926, 0.4987, 0.3384], ["O", 0.2421, 0.4375, 0.9705], ["O", 0.783, 0.3513, 0.0358]]}, "structure_after_r2scan": {"lattice_angstrom": [[11.301, 0.11, -0.012], [0.11, 11.196, 0.194], [-0.012, 0.194, 11.414]], "sites_fractional": [["Zn", 0.1456, 0.1768, 0.1514], ["Ti", 0.566, 0.6904, 0.236], ["Ti", 0.9346, 0.3029, 0.0201], ["Ti", 0.9401, 0.3609, 0.5702], ["Zn", 0.6301, 0.0689, 0.6215], ["O", 0.4983, 0.9631, 0.6446], ["O", 0.3413, 0.4994, 0.2071], ["O", 0.7847, 0.061, 0.6985], ["Zn", 0.7421, 0.7496, 0.9758], ["Zn", 0.0345, 0.0442, 0.9179], ["O", 0.4175, 0.004, 0.8815], ["O", 0.9237, 0.1731, 0.9124], ["Ti", 0.371, 0.9701, 0.2704], ["O", 0.2767, 0.4465, 0.4627], ["O", 0.0084, 0.2237, 0.634], ["O", 0.6364, 0.7692, 0.5494], ["O", 0.9767, 0.7461, 0.2026], ["O", 0.0745, 0.8865, 0.3868], ["O", 0.277, 0.5861, 0.7258], ["Ti", 0.5811, 0.6092, 0.4928], ["O", 0.7624, 0.8165, 0.8152], ["Zn", 0.886, 0.2131, 0.2979], ["Ti", 0.2682, 0.0837, 0.9066], ["Ti", 0.5192, 0.9779, 0.0111], ["O", 0.8464, 0.5395, 0.2407], ["O", 0.0876, 0.6203, 0.8436], ["Zn", 0.7362, 0.4249, 0.3286], ["O", 0.2171, 0.3164, 0.7066], ["O", 0.5754, 0.2249, 0.669], ["Ti", 0.2471, 0.605, 0.9032], ["O", 0.6196, 0.508, 0.209], ["Zn", 0.6453, 0.378, 0.6219], ["Ti", 0.9478, 0.5576, 0.8406], ["O", 0.9723, 0.2058, 0.1492], ["O", 0.6205, 0.0879, 0.0454], ["O", 0.2132, 0.0593, 0.2637], ["O", 0.6159, 0.5509, 0.6624], ["Zn", 0.6899, 0.7022, 0.711], ["O", 0.5302, 0.8448, 0.3024], ["Zn", 0.1521, 0.3341, 0.8653], ["O", 0.8832, 0.8417, 0.5861], ["Ti", 0.8297, 0.7088, 0.2749], ["O", 0.8663, 0.6229, 0.7078], ["Ti", 0.9637, 0.6754, 0.5806], ["Zn", 0.5863, 0.1688, 0.3511], ["O", 0.174, 0.1998, 0.9821], ["O", 0.4299, 0.6406, 0.5692], ["O", 0.0301, 0.4945, 0.5933], ["O", 0.3929, 0.944, 0.1083], ["Zn", 0.7494, 0.515, 0.0845], ["Ti", 0.1254, 0.0503, 0.402], ["O", 0.1748, 0.2098, 0.455], ["O", 0.3406, 0.9402, 0.4341], ["O", 0.9848, 0.3964, 0.8685], ["O", 0.9444, 0.6606, 0.4209], ["O", 0.2327, 0.8107, 0.2213], ["Ti", 0.1818, 0.4599, 0.1349], ["Zn", 0.2619, 0.8244, 0.0553], ["O", 0.4239, 0.5368, 0.8944], ["O", 0.9924, 0.9305, 0.799], ["O", 0.461, 0.0881, 0.2765], ["O", 0.1869, 0.0865, 0.772], ["O", 0.2936, 0.8606, 0.681], ["O", 0.1557, 0.0172, 0.5668], ["O", 0.1761, 0.6349, 0.0516], ["Zn", 0.2067, 0.47, 0.6204], ["O", 0.6436, 0.029, 0.4529], ["O", 0.7204, 0.7328, 0.1537], ["Ti", 0.4534, 0.5716, 0.719], ["Zn", 0.9127, 0.9326, 0.4391], ["Ti", 0.3536, 0.9836, 0.5817], ["O", 0.0264, 0.4359, 0.0942], ["O", 0.582, 0.8353, 0.9723], ["O", 0.3306, 0.745, 0.9196], ["O", 0.6825, 0.6733, 0.3671], ["O", 0.7951, 0.8659, 0.3434], ["O", 0.9681, 0.0923, 0.3926], ["Ti", 0.4198, 0.2552, 0.7105], ["Zn", 0.4349, 0.8633, 0.7858], ["Ti", 0.4845, 0.4184, 0.2215], ["Zn", 0.4078, 0.3696, 0.9603], ["O", 0.5063, 0.3314, 0.0923], ["O", 0.0942, 0.7425, 0.6231], ["O", 0.2106, 0.3189, 0.2168], ["Zn", 0.8636, 0.2022, 0.7565], ["O", 0.2254, 0.6914, 0.4272], ["O", 0.3867, 0.2323, 0.8655], ["O", 0.4677, 0.6817, 0.1142], ["O", 0.7177, 0.2529, 0.2743], ["O", 0.9119, 0.3611, 0.41], ["O", 0.5213, 0.7149, 0.7853], ["O", 0.6462, 0.5936, 0.9645], ["Ti", 0.3003, 0.5659, 0.3607], ["Ti", 0.6478, 0.8686, 0.4168], ["Ti", 0.1166, 0.7549, 0.3056], ["Zn", 0.1248, 0.8979, 0.701], ["O", 0.878, 0.6203, 0.9734], ["O", 0.1367, 0.5601, 0.2757], ["O", 0.6484, 0.4599, 0.4676], ["O", 0.4684, 0.3129, 0.3453], ["O", 0.3473, 0.1529, 0.6027], ["O", 0.1785, 0.9657, 0.9787], ["O", 0.4376, 0.411, 0.6836], ["Ti", 0.5085, 0.6722, 0.9559], ["Ti", 0.852, 0.9137, 0.7264], ["O", 0.8113, 0.346, 0.6616], ["O", 0.4692, 0.6029, 0.3551], ["Ti", 0.1696, 0.1816, 0.6195], ["Zn", 0.2674, 0.7168, 0.5903], ["Zn", 0.2975, 0.2926, 0.3685], ["Zn", 0.6609, 0.2369, 0.103], ["Zn", 0.0079, 0.6317, 0.0808], ["Zn", 0.9895, 0.5008, 0.3374], ["O", 0.2418, 0.4374, 0.9728], ["O", 0.784, 0.3481, 0.0413]]}, "run_times": ["r²SCAN and HSE06 on the channel's crystal in our DFT code (8 atoms): 8 s on 16 vCPUs (Intel Xeon).", "melt, quench and vibrations of the glass with PET-MAD, 6 runs (115 atoms): 2,276 to 3,147 s each on 4 vCPUs (AMD EPYC).", "r²SCAN relaxation of the glass in our DFT code, 6 runs (115 atoms): 285 to 706 s each on 16 vCPUs (AMD EPYC, Intel Xeon).", "levels of the glass in our DFT code, once with HSE06 and twice with dielectric-dependent PBE0, 6 runs (115 atoms): 351 to 687 s each on 16 vCPUs (AMD EPYC, Intel Xeon).", "melt and quench of the insulator on the channel with PET-MAD, 10 runs (290 atoms): 1,409 to 2,387 s each on 16 vCPUs (AMD EPYC).", "r²SCAN relaxation of the stack in our DFT code, 10 runs (386 atoms): 300 to 532 s each on 16 vCPUs (AMD EPYC, Intel Xeon)."]}